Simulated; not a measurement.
{"formula": "MgTi2O5", "space_group": "Cmcm", "property": "the gap's shift by zero-point motion and by warming, and its slope", "method": {"name": "the gap with temperature, starting from the crystal as relaxed in r²SCAN", "program": "VASP 6.6.1; our DFT code; the learned potential PET-OMAD; the learned potential PET-MAD", "settings": {"functional": "r2SCAN"}, "run_in": "r²SCAN", "by_quantity": ["band gap: r²SCAN's gap plus its shift to 300 K, by r²SCAN's harmonic phonons, and in part a learned potential's expansion of a structure that it relaxed and DFT didn't", "slope of the gap with temperature, zero-point shift of the gap: r²SCAN's harmonic phonons, and in part a learned potential's expansion of a structure that it relaxed and DFT didn't"], "in_general": "Second-order perturbation theory (Allen, Heine and Cardona, non-adiabatic) shifts the ground state's band edges by PBEsol's or r²SCAN's harmonic phonons, corrected for long polar waves. Thermal expansion comes from a learned potential, which relaxes the crystal itself, and its effect from the ground state's method. Anharmonicity, spin–orbit coupling and excitons are omitted. PBE's zero-point shifts mostly lie within 25% of measured ones (Miglio and others, 2020), and slopes are usually too gentle. A run that names no functional takes r²SCAN where the tool allows that for the crystal, and otherwise PBEsol. In our tests on 15 crystals, r²SCAN's zero-point shifts were 40% over measured ones at the median. PBEsol's shifts are ABINIT's or Quantum ESPRESSO 7.5's, with our own pseudopotentials. r²SCAN's are VASP's, from displaced supercells. Our scripts join the sums and work out α, the expansion, supercells' force constants and, outside ABINIT, the longest waves.", "caveats": ["Real samples have Mg and Ti partly exchanged. This is the fully ordered structure."]}, "caution": "Some of these results are doubtful; see the notes after them.", "structure": {"cell": {"a": 3.728, "b": 9.724, "c": 10.015}, "sites": [["Mg", "4c", 0, 0.196, 0.25], ["Ti", "8f", 0, 0.1328, 0.5672], ["O", "4c", 0, 0.7833, 0.25], ["O", "8f", 0, 0.0465, 0.113], ["O", "8f", 0, 0.3137, 0.0623]], "relaxed_in": "r²SCAN", "starting_structure": "a calculated one from the Materials Project"}, "values": {"zero-point_shift_of_the_gap_with_r²SCAN's_phonons_in_meV": -545, "shift_of_the_gap_at_300_K_from_the_static_crystal's_with_r²SCAN's_phonons_in_meV": -592, "change_of_the_gap_with_temperature_near_300_K_with_r²SCAN's_phonons_in_meV/K": -0.397, "change_of_the_gap_with_temperature_near_300_K_at_a_fixed_lattice_with_r²SCAN's_phonons_in_meV/K": -0.369, "zero-point_shift_of_the_gap_at_a_fixed_lattice_with_r²SCAN's_phonons_in_meV": -529, "shift_of_the_gap_at_300_K_at_a_fixed_lattice_with_r²SCAN's_phonons_in_meV": -572, "band_gap_at_300_K_with_r²SCAN's_phonons_in_eV": 2.67, "Fröhlich_coupling_α_of_the_more_strongly_coupled_carrier_with_r²SCAN's_phonons": 3.4}, "notes_on_the_results": {"notes": ["The gap with temperature, by the non-adiabatic theory of Allen, Heine and Cardona in VASP, with r²SCAN's electrons and harmonic phonons in the ground state's own cell. Between the ground state's band edges this calculation has a gap of 3.27 eV.", "At a fixed lattice, zero-point motion moves the valence edge (at Γ) by +276 meV and the conduction edge (at the zone-boundary point k = (0, 1, 0)) by −253, and so the gap by −529. At 300 K these are +315, −257 and −572 meV.", "For comparison, the long-range field of polar phonons alone would bind a hole by 249 meV (α = 2.7, with ⟨√m⟩² = 1.8 electron masses), and an electron by 299 meV (α = 3.4, with ⟨√m⟩² = 2.6 electron masses). That is Fröhlich's αħω, with ε∞ = 4.7, ε₀ = 21.8 and a mean polar phonon of 89 meV. The Born charges and ε∞ are by perturbation theory in our DFT code, with r²SCAN.", "The phonons' mean energy is 50 meV. The atoms' root mean square displacements along one axis at 0 and 300 K are, in pm: O 5.5 and 7.8; Mg 4.9 and 7.1; Ti 3.8 and 6.3.", "The thermal expansion is by the quasi-harmonic approximation to first order, in the learned potential PET-OMAD, on a structure that the potential relaxed and DFT didn't. Put on the ground state's own cell, it changes the volume by +0.87% at 0 K and +1.20% at 300 K, by which temperature it has changed a by +0.25%, b by +0.44% and c by +0.51%. In r²SCAN that moves the gap by −16 and −19 meV, with a slope of −0.028 meV/K near 300 K. A second learned potential, PET-MAD, gives its own expansion, likewise of a structure that it relaxed, by which the gap in r²SCAN moves by −19 and −25 meV, with a slope of −0.043 meV/K. Such potentials' expansions are typically 10 to 20% off measurement, and they often err on which axis expands more.", "In all, the gap lies −545 meV from the static crystal's at 0 K, and −592 meV at 300 K. Near 300 K it changes by −0.397 meV/K: −0.369 by vibrations and −0.028 by expansion. With r²SCAN's static gap of 3.26 eV, that leaves 2.67 eV at 300 K.", "The phonons were calculated in one supercell, of 80 atoms and with one wave vector for its electrons, and interpolated to a mesh of 20×20×8, with a correction for longer polar waves. Halving that mesh moves the shifts at 0 and 300 K by 8 and 9 meV, and the slope by 0.02 meV/K. The sum's broadening, of 20 meV, makes the polar phonons' part of the slope a tenth or two too steep."], "on_the_method": {"caveats": ["A second learned potential, PET-MAD, gives its own expansion, likewise of a structure that it relaxed, by which the gap in r²SCAN moves by −19 and −25 meV, with a slope of −0.043 meV/K. Such potentials' expansions are typically 10 to 20% off measurement, and they often err on which axis expands more."]}}, "run_times": {"this_calculation": ["Our DFT code, r²SCAN single point, 8 runs (16 atoms): from 9 s (48 k-points) to 42 s (240 k-points) on 4 vCPUs, summing to 2.8 min.", "Our DFT code, r²SCAN DFPT permittivity and Born charges with their ground state (16 atoms, 48 k-points, 256-point k-mesh for the field's response in a reduced basis): 3.9 min on 16 vCPUs (Intel Xeon).", "The learned potential PET-OMAD, relaxation, and quasi-harmonic phonons in supercells (16-atom unit cell): 3.5 min on 4 vCPUs (AMD EPYC).", "Our DFT code, r²SCAN single point with band energies, 10 runs (16 atoms, 48 k-points): from 6 s (bands at 13 k-points) to 14 s (bands at 44 k-points) on 4 vCPUs, summing to 92 s.", "The learned potential PET-MAD, relaxation, and quasi-harmonic phonons in supercells (16-atom unit cell): 3.9 min on 4 vCPUs (Intel Xeon)."]}}